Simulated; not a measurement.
{"formula": "SrRhPtGa2", "space_group": "I-4m2", "property": "orbital make-up of the electronic states", "method": {"name": "r²SCAN, with Löwdin's projections of the states", "program": "our DFT code", "known_error": "In our tests on 61 crystals, our DFT code and VASP agreed within 0.05 eV on a centre and 1 point on a share nine times in ten, but another choice of orbitals often changes a share by 10 to 60% of itself, and typically moves a centre by 0.1 eV, or by 0.3 for an early metal's d and 0.7 for a metal's p."}, "notes": ["Our DFT code projects the states on free atoms' orbitals, made orthogonal by Löwdin's method, and our own script averages over energy, so counts and shares are approximate.", "A shell's centre is the mean energy of the middle 80% of its filled states, over all its element's atoms, and its marks are the means around their 10% and 90% points. Its count includes its share of the bonds, so a formally empty shell has one too.", "Energies are from the Fermi level, and states are counted down to −12 eV, or −17 for Ga 4s and Ga 4p. A shell may have gaps between its marks, so its centre is a mean and needn't be a level. Weight in a distant band can pull a mark far out, and the centre too.", "Densities of states are of both spins, and are converged to about 5%, except beside narrow peaks and in dips. Those at the Fermi level are averaged over about 0.1 eV, so beside a steep edge they take in its tail.", "The rest of the states lies in shells that aren't named, such as most elements' outer s, or in no orbital, as between the atoms. Most metals' empty p shells aren't projected on, so their neighbours' counts and shares take in part of that weight.", "The empty d shell of Sr is projected on for the shares, and not for the counts.", "The d shell of Sr is wide enough to take in part of the neighbours' states, so its weight at the Fermi level can be too high.", "These states are calculated without spin–orbit coupling, which would split Pt 5d."], "structure": {"cell": {"a": 4.251, "c": 10.72}, "sites": [["Sr", "2a", 0, 0, 0], ["Rh", "2c", 0, 0.5, 0.25], ["Pt", "2d", 0, 0.5, 0.75], ["Ga", "4e", 0, 0, 0.3704]], "relaxed_in": "r²SCAN", "starting_structure": "a calculated one from the Alexandria database"}, "values": {"filled_shells": {"Rh 4d": {"electrons_per_atom": 8.5, "centre_eV": -2.37, "lower_mark_eV": -4.4, "upper_mark_eV": -1.3}, "Pt 5d": {"electrons_per_atom": 9.0, "centre_eV": -3.63, "lower_mark_eV": -5.2, "upper_mark_eV": -1.9}, "Ga 4s": {"electrons_per_atom": 1.3, "centre_eV": -6.72, "lower_mark_eV": -8.5, "upper_mark_eV": -1.8}, "Ga 4p": {"electrons_per_atom": 2.3, "centre_eV": -2.96, "lower_mark_eV": -5.9, "upper_mark_eV": -0.5}}, "states_at_the_fermi_level_per_eV_per_atom": 0.37, "mean_states_per_eV_per_atom_in_ranges_from_the_fermi_level": {"−1.5 to 0 eV": 0.42, "−0.3 to 0 eV": 0.45, "0 to 0.3 eV": 0.34, "0 to 1.5 eV": 0.46}, "shares_at_the_fermi_level_percent": {"Ga 4p": 40, "Sr 4d": 21, "Rh 4d": 19, "Pt 5d": 7, "Ga 4s": 6, "the rest": 8}, "states_at_the_fermi_level_per_eV_per_atom_of_its_element": {"Sr 4d": 0.38, "Rh 4d": 0.35, "Pt 5d": 0.13, "Ga 4s": 0.055, "Ga 4p": 0.37}}, "ground_state": {"method": "r²SCAN", "program": "our DFT code", "energy_above_hull_meV_per_atom": 32, "magnetic_order": "none"}, "notes_on_the_results": {"notes": ["Within 1.5 eV of the Fermi level the density of states, per eV and atom and averaged over about 0.1 eV, is highest (1.17) at the lower end of that range. Within 1.5 eV of the Fermi level it is lowest (0.19) at −0.60 eV."]}, "run_times": {"this_property": ["Our DFT code, r²SCAN single point with density of states, 2 runs (5 atoms, 9×9×9 k-mesh, 17×17×17 k-mesh for the density of states): 46 s each on 4 vCPUs (AMD EPYC).", "Of these, the runs added for the analysis of the shells (methods run: r²SCAN) used 3.1 vCPU-minutes.", "Of these, the runs added for the analysis of the Fermi level (methods run: r²SCAN) used 3.1 vCPU-minutes.", "A calculation may also rest on runs that weren't added for it."]}}